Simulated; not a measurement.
{"formula": "Ni2PdGa2", "space_group": "P4/mbm", "property": "optical response and colour of a metal", "method": {"name": "r²SCAN", "program": "dft", "known_error": "In our tests on 21 metals, its reflectance near 633 nm missed the measured one by 4 percentage points in the median, but by 19 to 28 in copper, TiN and AuAl₂, and in an earlier test by 38 in VN."}, "notes": ["The spectrum is that of independent particles, without local fields or spin–orbit coupling. The free electrons' damping isn't calculated, but taken as 0.1 eV. The transitions between bands are smeared by 0.1 eV, and their lifetimes, which would smooth peaks and dips, are left out.", "A reflectance is a flat surface's at normal incidence, and the colour is that of its mirror reflection in daylight. They and ε are means over polarisations. The film is free-standing and has that mean ε, and the sunlight is AM1.5G. The sphere is far smaller than the wavelength, and a value for a range is a mean over photon energy.", "The lowest plasmon is taken as the first energy at which ε₁ rises through zero with an ε₂ under 2, or under 5 if that zero is sharp. The strongest peak of energy loss can lie far higher. Over 8 eV ε₁ often grazes zero, so the plasmon can be many eV wide, and another zero could have counted. Its energy hasn't been tested against measurement."], "values": {"unscreened_plasma_energy_of_free_electrons_eV": 4.66, "least_unscreened_plasma_energy_over_polarisations_eV": 4.48, "polarisation_of_plasmon_and_onset": "along c", "lowest_plasmon_eV": 14.16, "interband_onset_eV": null, "reflectance_percent": {"450 nm": 43, "550 nm": 43, "633 nm": 50, "650 nm": 52}, "permittivity_at_633_nm": {"ε1": -2.7, "ε2": 12}, "interband_ε2": {"0.5 eV": 43, "0.75 eV": 38, "1 eV": 36, "1.25 eV": 29, "1.5 eV": 19, "2 eV": 12, "3 eV": 10, "5 eV": 9.1}, "plasmonic_quality_−ε1/ε2_at_633_nm": 0.23, "colour_CIELAB": {"L*": 73, "a*": 3, "b*": 2, "C*": 3}, "sunlight_absorbed_by_an_opaque_piece_percent": 41, "daylight_through_a_10_nm_film_percent": 36, "width_of_hyperbolic_range_eV": 0.0, "absorption_of_a_small_sphere_in_water_um2_per_um3": {"400 to 700 nm": 21, "700 to 1350 nm": 6.0}, "mean_interband_ε2_from_800_to_2500_nm": 33}, "structure": {"cell": {"a": 6.868, "c": 2.72}, "sites": [["Ni", "4g", 0.1394, 0.6394, 0], ["Pd", "2b", 0, 0, 0.5], ["Ga", "4h", 0.3441, 0.8441, 0.5]], "relaxed_in": "r²SCAN", "starting_structure": "a calculated one from the Alexandria database"}, "ground_state": {"method": "r²SCAN", "program": "dft", "energy_above_hull_meV_per_atom": 83, "magnetic_order": "none"}, "notes_on_the_results": {"notes": ["The free electrons' plasma energy is 4.66 eV (4.5 across c and 5.0 along c). The plasmon is given for light polarised along c, where the crystal conducts best. That polarisation's ε₁ first rises through zero at 2.07 eV, but with an ε₂ of 5.7 that is too damped to count as a plasmon. The lowest zero that is sharp, or has little loss, is the plasmon at 14.16 eV.", "For light polarised along c, the ε₂ of the transitions between bands is already over 1 at 0.3 eV, the lowest energy that is looked at, so no onset is given. A clear window, in which it stays under 1 just above the plasmon, is looked for only where the plasmon lies under 5 eV.", "At 633 nm, by axis, ε is −3.1 + 15i across c and −2.0 + 6.0i along c. Depending on the polarisation, it reflects 53% across c and 43% along c, a contrast of 10 points.", "Between 0.5 and 5 eV, a small sphere of it in water absorbs with its most prominent peak at 1.96 eV, where its cross-section for each volume is 21 μm² per μm³ and ε is −2.0 + 6.0i for the polarisation that absorbs most. By 5 eV that cross-section has risen further, to 42. The sphere's plasmon needs ε₁ near −3.5 and a small ε₂.", "From 2.08 eV to 3.08 eV, ε₁ is negative for one polarisation and positive for another, and that is the widest of several such stretches. But to count as hyperbolic it has to be larger in size than ε₂ in both, and no such range is 0.05 eV wide. Within that stretch it comes nearest at 2.28 eV, where ε is −2.0 + 14i across c and 2.8 + 5.9i along c."]}, "run_times": {"this_property": ["r²SCAN single point with independent-particle optics (10 atoms, 450 k-points, 225-point k-mesh for the optics, 153 bands, k·p interpolation between the k-points): 1.7 min on 4 vCPUs (Intel Xeon)."]}}